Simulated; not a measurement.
{"material": "amorphous SiO₂/largely crystalline HfO₂ with an oxide layer of 50% Po and 50% Y, at 3.6×10¹⁴ cations/cm²", "family": "thinner and thicker dipole layers between amorphous silica and largely crystalline hafnia", "design": {"dopant": "Y", "codopant": "Po", "share": 50, "cations": 4}, "added_cations_1e14_per_cm2": {"Po": 1.81, "Y": 1.81}, "method": "Learned potentials made this structure. NEP89 quenched the two films, and PET-MAD relaxed them, and then, with every mass set to 25 u, melted the middle of the stack at 5000 K, held it at 3200 K for 4.5 ps, cooled it to 1400 K in 9 ps and then to 100 K, and relaxed it. r²SCAN at 500 eV (PAW, Γ point, dipole correction) then relaxed it for up to 12 steps, towards 0.12 eV/Å. Atoms tagged 0 stayed where the potentials put them, and those tagged 2 moved as one body. The undoped stacks' and crystalline oxides' values were calculated beforehand in the DFT code, with the same PAW files. A threshold shift is the vacuum step of a blank, which is the same stack with a layer of HfO₂, less this stack's. The blank's layer has as many cations as this one. What HSE06 adds to the blank is taken from a blank with eight. No cell was tested for whether bonds still join the silica to the hafnia.", "check_against_measurements": "At this dose the method failed its check. With La, Al and Y, mean shifts from the blank were 0.165 V off, where predicting no shift gives 0.166, though the three came out in the measured order. From the stack with no layer, which wasn't the check's zero, they were 0.05 V off. The measured values were interpolated or scaled from other doses, and the other elements and quantities are unchecked at this one. No measured shift was compared for Po. Measured with Y alone, in other stacks: −0.14 V for 0.1 nm of its oxide, and −0.22 V for 0.7 nm (Zheng et al., IEEE Transactions on Electron Devices, 2022).", "limits": "There is no silicon channel, gate metal or fixed charge, and the layer was put at the interface by hand. The potentials have no explicit long-range electrostatics. PET-MAD's energies favour large dipoles more than r²SCAN's do, so it probably exaggerates differences between layers. The slab's free faces can set its gap. The melt's height is fixed by an assumed volume for each oxide, which the added thickness mostly repeats.", "note": "This is one small glass. Its step scatters from glass to glass by 0.6 to 1.2 V, depending on the layer, so only the mean of many is a prediction. A state's shares are as the DFT code divides it among the atoms, and another division would give other shares.", "zero_of_the_shifts": "The blank only adds HfO₂ to HfO₂, which should shift nothing, yet its vacuum step lies 0.21 ± 0.05 V from that of the stack with no layer, for an unknown cause. So the zero of these shifts is unsure by about that much, and those from the blank were mostly more negative than the measured ones.", "threshold_shift_of_all_cells_V": {"mean": -0.517, "standard_error": 0.073, "cells": 127, "mean_from_the_stack_with_no_layer": -0.297}, "r2SCAN": {"vacuum_step_hafnia_less_silica_eV": -1.176, "slab_gap_eV": 3.611, "highest_filled_state_shares": {"Si": 0.01, "O": 0.94, "Hf": 0.04, "Po": 0.01, "Y": 0.01}, "lowest_empty_state_shares": {"Si": 0.0, "O": 0.46, "Hf": 0.08, "Po": 0.45, "Y": 0.0}, "threshold_shift_V": -0.536, "largest_force_left_eV_per_angstrom": 0.107, "dopants": {"Po": {"effective_coordination_number": 3.8, "oxygen_bond_angstrom": 2.128, "share_of_its_oxygens_on_Si": 0.12, "share_of_its_oxygens_on_Hf": 0.88}, "Y": {"effective_coordination_number": 5.15, "oxygen_bond_angstrom": 2.24, "share_of_its_oxygens_on_Si": 0.33, "share_of_its_oxygens_on_Hf": 0.75}}, "Si_O_Si_bridges": 45, "oxygens_on_one_Si": 6, "O_O_bonds": 0}, "structure_from_the_learned_potentials": {"cell_angstrom": [10.5, 10.5, 28.0], "elements": "Si O Si O O O O Si Si Si O Si Si O O O O O Si O O O Si Si O O Si O O Si Si O Si O O O O O Si O O Si O O O O O Si Si O O O O Si Si O O O O O O Si Si O O O O Si O Si O O O Hf Hf O Hf Hf O Hf Hf O O O O O O O O O Hf Hf Hf O O O O O O O Hf Hf Hf Hf O O O O Hf O O O Hf O O Hf O O O O O Hf O O O O O Hf O O O O Hf O Hf Hf Hf Hf O O O O O Hf O Po Po Y O O Y O O O O", "tags": "11111001000011011001110101010110000100111000010100101100000111001011101122211121121121111122211112121112121211111212221211212212111211111211122111111111111", "positions_angstrom": [[6.262, 7.124, 9.399], [1.927, 7.716, 12.188], [2.092, 5.944, 11.766], [4.543, 2.22, 12.803], [7.245, 0.458, 9.787], [4.228, 0.771, 5.965], [3.615, 0.023, 8.32], [10.183, 6.669, 10.115], [8.544, 1.323, 6.081], [1.654, 8.799, 6.585], [7.317, 7.693, 6.062], [6.32, 3.353, 6.117], [7.498, 5.931, 11.692], [7.698, 3.53, 9.613], [10.498, 6.438, 8.506], [6.22, 6.228, 10.739], [8.722, 6.227, 10.668], [3.289, 8.769, 6.416], [4.272, 9.977, 6.935], [6.505, 8.627, 9.885], [0.507, 10.21, 12.155], [7.322, 6.675, 13.077], [1.027, 1.058, 5.796], [6.151, 3.369, 9.068], [3.034, 5.487, 7.982], [4.94, 0.205, 11.004], [7.544, 6.204, 6.705], [10.384, 8.181, 10.665], [8.376, 9.32, 7.945], [4.544, 1.763, 11.289], [7.497, 3.0, 11.187], [3.107, 3.1, 7.091], [0.102, 6.146, 6.926], [7.594, 2.522, 5.532], [7.888, 10.376, 5.665], [0.619, 2.264, 11.158], [9.104, 5.886, 6.398], [1.35, 9.315, 8.127], [1.894, 3.114, 10.572], [9.761, 0.301, 9.858], [0.692, 5.748, 10.958], [2.081, 4.222, 7.626], [1.308, 1.248, 7.402], [0.946, 4.78, 6.619], [2.177, 1.953, 5.018], [3.318, 2.3, 10.395], [8.712, 1.345, 7.725], [6.395, 9.971, 10.775], [7.343, 9.203, 6.665], [6.665, 4.953, 6.124], [5.86, 2.569, 10.566], [1.139, 9.95, 5.538], [6.918, 9.641, 12.276], [3.989, 5.779, 9.224], [8.544, 0.18, 8.849], [5.803, 9.532, 7.057], [6.145, 2.661, 7.596], [0.892, 7.412, 6.277], [7.179, 6.339, 8.284], [7.419, 4.342, 12.084], [1.529, 3.682, 9.087], [0.437, 0.672, 10.882], [2.012, 0.276, 8.513], [4.918, 3.121, 5.28], [3.321, 6.062, 10.656], [10.025, 1.533, 5.436], [1.795, 0.397, 10.059], [0.477, 8.554, 12.171], [5.039, 4.506, 9.141], [3.613, 2.255, 5.791], [4.778, 7.112, 8.779], [10.132, 8.179, 13.46], [2.121, 9.602, 21.133], [9.127, 7.93, 22.263], [0.388, 5.494, 20.655], [2.644, 7.223, 16.405], [9.138, 2.594, 20.08], [7.239, 4.514, 17.288], [9.136, 4.504, 21.16], [2.252, 0.367, 15.532], [5.648, 7.702, 18.475], [7.378, 6.685, 22.391], [3.818, 3.547, 19.678], [7.52, 1.084, 19.833], [5.625, 1.538, 21.837], [2.276, 4.124, 11.775], [7.746, 0.597, 14.845], [3.793, 6.239, 18.707], [2.101, 4.398, 16.536], [9.233, 7.386, 16.36], [3.868, 0.203, 21.67], [7.369, 0.202, 21.682], [5.624, 7.939, 22.257], [2.228, 2.066, 14.664], [8.132, 1.901, 12.099], [7.345, 2.584, 16.51], [6.16, 9.596, 17.985], [3.879, 9.125, 22.973], [2.284, 9.377, 14.296], [9.128, 1.534, 21.853], [0.189, 0.135, 17.941], [0.401, 3.547, 17.167], [4.282, 0.044, 18.008], [3.888, 5.497, 20.653], [5.508, 6.903, 16.699], [2.126, 1.538, 21.835], [7.365, 3.62, 19.47], [2.116, 7.032, 20.456], [3.829, 5.372, 16.827], [3.697, 1.006, 19.81], [0.74, 6.119, 18.661], [0.281, 8.619, 18.541], [2.096, 2.529, 19.991], [5.638, 4.511, 21.15], [7.366, 6.309, 18.663], [0.366, 0.2, 21.68], [5.618, 7.031, 20.451], [3.877, 6.683, 22.394], [5.577, 1.625, 18.239], [0.373, 9.12, 22.982], [2.237, 9.963, 17.588], [6.214, 6.615, 14.743], [7.367, 9.123, 22.982], [1.562, 2.006, 17.885], [2.137, 4.508, 21.152], [0.378, 6.68, 22.4], [9.318, 1.918, 18.1], [7.392, 5.495, 20.653], [0.376, 3.608, 19.536], [9.972, 2.987, 15.435], [8.793, 9.932, 17.472], [5.626, 9.603, 21.121], [7.492, 0.87, 17.758], [4.463, 5.397, 14.853], [2.856, 7.533, 14.345], [9.451, 6.941, 18.169], [5.559, 2.623, 20.01], [2.123, 7.934, 22.262], [6.98, 8.604, 15.019], [5.305, 4.291, 17.575], [0.358, 1.007, 19.89], [9.13, 7.027, 20.455], [9.121, 9.598, 21.136], [2.152, 7.819, 18.388], [0.275, 0.106, 15.927], [8.173, 2.658, 14.569], [5.86, 9.98, 14.074], [9.22, 9.137, 15.168], [3.947, 8.721, 18.899], [4.738, 8.009, 13.941], [3.178, 3.684, 13.822], [9.289, 4.812, 17.658], [2.326, 5.771, 13.409], [4.28, 0.195, 16.019], [7.306, 5.046, 15.403]]}, "structure_after_r2SCAN": {"cell_angstrom": [10.5, 10.5, 28.0], "elements": "Si O Si O O O O Si Si Si O Si Si O O O O O Si O O O Si Si O O Si O O Si Si O Si O O O O O Si O O Si O O O O O Si Si O O O O Si Si O O O O O O Si Si O O O O Si O Si O O O Hf Hf O Hf Hf O Hf Hf O O O O O O O O O Hf Hf Hf O O O O O O O Hf Hf Hf Hf O O O O Hf O O O Hf O O Hf O O O O O Hf O O O O O Hf O O O O Hf O Hf Hf Hf Hf O O O O O Hf O Po Po Y O O Y O O O O", "tags": "11111001000011011001110101010110000100111000010100101100000111001011101122211121121121111122211112121112121211111212221211212212111211111211122111111111111", "positions_angstrom": [[6.27, 7.139, 9.39], [2.052, 7.72, 12.047], [2.14, 5.918, 11.709], [4.664, 2.272, 12.799], [7.226, 0.479, 9.734], [4.228, 0.771, 5.965], [3.615, 0.023, 8.32], [10.219, 6.653, 10.095], [8.544, 1.323, 6.081], [1.654, 8.799, 6.585], [7.317, 7.693, 6.062], [6.32, 3.353, 6.117], [7.584, 5.905, 11.583], [7.732, 3.547, 9.562], [10.498, 6.438, 8.506], [6.248, 6.242, 10.735], [8.757, 6.139, 10.516], [3.289, 8.769, 6.416], [4.272, 9.977, 6.935], [6.512, 8.636, 9.884], [0.518, 10.185, 12.144], [7.6, 6.745, 12.919], [1.027, 1.058, 5.796], [6.181, 3.38, 9.048], [3.034, 5.487, 7.982], [4.998, 0.213, 11.057], [7.544, 6.204, 6.705], [10.383, 8.151, 10.685], [8.376, 9.32, 7.945], [4.606, 1.78, 11.299], [7.554, 2.997, 11.126], [3.107, 3.1, 7.091], [0.102, 6.146, 6.926], [7.594, 2.522, 5.532], [7.888, 10.376, 5.665], [0.634, 2.256, 11.148], [9.104, 5.886, 6.398], [1.35, 9.315, 8.127], [1.924, 3.082, 10.562], [9.758, 0.276, 9.863], [0.721, 5.736, 10.947], [2.081, 4.222, 7.626], [1.308, 1.248, 7.402], [0.946, 4.78, 6.619], [2.177, 1.953, 5.018], [3.353, 2.271, 10.414], [8.712, 1.345, 7.725], [6.448, 9.986, 10.766], [7.343, 9.203, 6.665], [6.665, 4.953, 6.124], [5.902, 2.582, 10.539], [1.139, 9.95, 5.538], [7.076, 9.7, 12.226], [4.023, 5.775, 9.189], [8.544, 0.18, 8.849], [5.803, 9.532, 7.057], [6.145, 2.661, 7.596], [0.892, 7.412, 6.277], [7.179, 6.339, 8.284], [7.457, 4.339, 12.035], [1.552, 3.657, 9.084], [0.432, 0.666, 10.881], [2.012, 0.276, 8.513], [4.918, 3.121, 5.28], [3.378, 6.024, 10.628], [10.025, 1.533, 5.436], [1.794, 0.393, 10.059], [0.591, 8.528, 12.135], [5.078, 4.519, 9.109], [3.613, 2.255, 5.791], [4.791, 7.124, 8.764], [10.397, 8.09, 13.49], [2.436, 9.544, 20.856], [9.442, 7.872, 21.986], [0.703, 5.436, 20.378], [2.971, 7.211, 16.202], [9.418, 2.537, 19.793], [7.414, 4.706, 17.028], [9.452, 4.446, 20.883], [2.437, 0.369, 15.321], [5.942, 7.67, 18.24], [7.693, 6.627, 22.114], [4.133, 3.493, 19.408], [7.812, 1.07, 19.56], [5.94, 1.48, 21.56], [2.306, 4.115, 11.743], [7.789, 0.624, 15.037], [4.132, 6.203, 18.434], [2.411, 4.313, 16.183], [9.263, 7.3, 16.154], [4.183, 0.145, 21.393], [7.684, 0.144, 21.405], [5.94, 7.881, 21.98], [2.28, 2.013, 14.407], [8.241, 1.906, 11.995], [7.678, 2.746, 16.405], [6.416, 9.533, 17.659], [4.195, 9.067, 22.696], [2.55, 9.405, 14.073], [9.443, 1.476, 21.576], [0.451, 0.07, 17.728], [0.66, 3.54, 16.954], [4.56, 0.001, 17.755], [4.203, 5.439, 20.376], [6.023, 6.628, 16.539], [2.442, 1.48, 21.558], [7.655, 3.617, 19.169], [2.431, 6.974, 20.179], [4.101, 5.305, 16.583], [4.006, 0.958, 19.539], [1.072, 6.031, 18.347], [0.566, 8.532, 18.268], [2.409, 2.475, 19.718], [5.953, 4.453, 20.873], [7.67, 6.325, 18.469], [0.682, 0.142, 21.403], [5.933, 6.973, 20.174], [4.192, 6.625, 22.117], [5.887, 1.551, 17.957], [0.688, 9.062, 22.705], [2.501, 9.918, 17.372], [6.423, 6.634, 14.501], [7.682, 9.065, 22.705], [1.867, 1.977, 17.594], [2.452, 4.45, 20.875], [0.693, 6.622, 22.123], [9.637, 1.872, 17.809], [7.708, 5.437, 20.376], [0.68, 3.558, 19.252], [10.216, 3.091, 15.205], [9.059, 9.859, 17.342], [5.942, 9.545, 20.844], [7.77, 0.867, 17.373], [4.675, 5.451, 14.612], [3.042, 7.548, 14.151], [9.737, 6.889, 17.929], [5.89, 2.563, 19.725], [2.439, 7.876, 21.985], [7.123, 8.594, 14.904], [5.532, 4.148, 17.26], [0.674, 0.971, 19.624], [9.446, 6.969, 20.178], [9.436, 9.54, 20.859], [2.447, 7.785, 18.153], [0.482, 0.047, 15.723], [8.372, 2.824, 14.489], [6.032, 10.016, 14.03], [9.343, 9.123, 15.066], [4.244, 8.681, 18.652], [4.944, 8.011, 13.785], [3.236, 3.716, 13.785], [9.52, 4.802, 17.421], [2.378, 5.791, 13.346], [4.502, 0.217, 15.765], [7.518, 4.895, 15.025]]}, "run_times": ["melt and quench of 2 cells with the learned potential PET-MAD, 64 runs (155 atoms): 2,011 to 4,575 s each on 4 vCPUs (AMD EPYC, Intel Xeon).", "r²SCAN relaxation, 128 runs (155 atoms): 317 to 1,698 s each on 16 vCPUs (AMD EPYC, Intel Xeon).", "HSE06 single point, 4 runs (155 atoms): 602 to 861 s each on 16 vCPUs (AMD EPYC)."]}